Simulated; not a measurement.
{"formula": "Sr3Y2O6", "space_group": "I4/mmm", "property": "electric field gradients and quadrupole couplings", "method": {"name": "r²SCAN", "program": "dft", "known_error": "In our tests on 74 crystals, 83 quadrupole couplings of various elements lay typically 10% from the measured ones, and within 25% four times in five, though small ones can be far off."}, "notes": ["The gradients are for atoms at rest. Vzz is the tensor's principal value of largest size. A coupling is the size of eQVzz/h, for the isotope's tabulated quadrupole moment Q (Stone, IAEA, INDC(NDS)-0833, 2021). A site's number counts its element's sites in the structure's order.", "The remaining notes are on the crystal's structure and ground state.", "The gap in r²SCAN is typically 20 to 30% too narrow, by our tests."], "structure": {"cell": {"a": 4.294, "c": 20.371}, "sites": [["Sr", "2a", 0, 0, 0], ["Sr", "4e", 0, 0, 0.1824], ["Y", "4e", 0, 0, 0.4001], ["O", "4e", 0, 0, 0.2966], ["O", "8g", 0, 0.5, 0.0794]], "relaxed_in": "r²SCAN", "starting_structure": "a calculated one from the Open Quantum Materials Database"}, "values": {"sites": {"Sr1": {"Vzz_1e21_V_per_m2": -1.03, "asymmetry": 0.0, "isotope": "87Sr", "quadrupole_coupling_size_MHz": 7.59, "highest_NQR_line_MHz": 1.27}, "Sr2": {"Vzz_1e21_V_per_m2": -11.1, "asymmetry": 0.0, "isotope": "87Sr", "quadrupole_coupling_size_MHz": 81.9, "highest_NQR_line_MHz": 13.6}, "Y": {"Vzz_1e21_V_per_m2": 16.1, "asymmetry": 0.0}, "O1": {"Vzz_1e21_V_per_m2": -4.34, "asymmetry": 0.0, "Vzz_axis": "along c (along its bonds to Sr and Y)", "isotope": "17O", "quadrupole_coupling_size_MHz": 2.69, "highest_NQR_line_MHz": 0.806}, "O2": {"Vzz_1e21_V_per_m2": -3.26, "asymmetry": 0.76, "Vzz_axis": "at right angles to c (towards a neighbouring Y)", "isotope": "17O", "quadrupole_coupling_size_MHz": 2.02, "highest_NQR_line_MHz": 0.555}}}, "ground_state": {"method": "r²SCAN", "program": "dft", "energy_above_hull_meV_per_atom": 179, "magnetic_order": "none"}, "notes_on_the_results": {"notes": ["By Löwdin's projections, O1's p orbital along the axis of Vzz holds 1.68 electrons, and the two across it 1.65 each on average; O2's p orbital along the axis of Vzz holds 1.68 electrons, and the two across it 1.66 each on average. These counts move charge from anions to cations, so they compare only between sites with like neighbours, and to about 0.03 electron. In our tests an imbalance of under 0.2 electron followed the gradient poorly."]}, "run_times": {"this_property": ["r²SCAN single point with electric field gradients (11 atoms, 243 k-points): 7 s on 4 vCPUs (AMD EPYC).", "r²SCAN single point (11 atoms, 243 k-points): 9 s on 4 vCPUs (AMD EPYC).", "Together these used 64 vCPU-seconds."]}}